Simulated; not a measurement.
{"formula": "Zr2IrSi2", "space_group": "P4/mbm", "property": "electron–phonon coupling and superconductivity", "method": {"name": "Harmonic phonons and their coupling to the electrons by linear response in PBEsol, with spin–orbit coupling, and then the isotropic Eliashberg equations, with an assumed μ* of 0.13, the conventional value (arXiv:cond-mat/9604124), which we take at the phonons' root mean square energy", "program": "dft", "known_error": "In our tests on 11 heavy superconductors it gave 0.4 to 3.4 times the measured transition temperatures, and typically 0.8 times."}, "notes": ["The mesh of phonons stands for a supercell 12 Å wide. The electrons' smearing of 0.4 eV, with which the phonons were calculated, can hide a weak charge-density wave. For the sums over the Fermi surface, the phonons and their coupling were interpolated onto a much denser mesh.", "A transition temperature of zero means that none was found down to 0.1 K.", "Our own script gets the gap at 0 K, which is Δ and not 2Δ, from the isotropic transition by Mitrović's fit, the coherence length from that gap, and the penetration depth from λ and the plasma energy, as means over directions for a crystal without defects.", "It's in PBEsol since we don't run r²SCAN's linear response with spin–orbit coupling."], "caution": "Some of these results are doubtful; see the notes after them.", "structure": {"cell": {"a": 6.262, "c": 4.238}, "sites": [["Zr", "4g", 0.1689, 0.6689, 0], ["Ir", "2b", 0, 0, 0.5], ["Si", "4h", 0.3646, 0.8646, 0.5]], "relaxed_in": "r²SCAN", "starting_structure": "a calculated one from the Alexandria database"}, "values": {"electron_phonon_coupling_lambda": 0.36, "lambda_by_the_element_that_moves": {"Zr": 0.17, "Ir": 0.12, "Si": 0.06}, "three_lowest_branches_share_of_lambda_percent": 25, "most_strongly_coupled_share_of_the_zone_that_gives_half_of_lambda_percent": 38, "superconducting_temperature_K": 0.15, "superconducting_temperature_at_other_mu_star_K": {"0.10": 0.43, "0.16": 0}, "superconducting_temperature_anisotropic_K": 0.21, "superconducting_temperature_by_mcmillans_formula_K": 0.17, "superconducting_temperature_by_allen_and_dynes_formula_K": 0.17, "superconducting_gap_meV": 0.022, "london_penetration_depth_nm": 100, "coherence_length_nm": 1700, "sommerfeld_coefficient_with_phonon_enhancement_mJ_per_K2_per_mol_of_formula_units": 8.5, "states_of_both_spins_at_fermi_level_per_eV_per_atom": 0.53, "plasma_energy_eV": 2.2, "root_mean_square_fermi_speed_1e6_m_per_s": 0.24, "coupling_weighted_logarithmic_mean_phonon_energy_meV": 18, "coupling_weighted_root_mean_square_phonon_energy_meV": 24, "lambda_times_mean_square_phonon_energy_meV2": 210, "phonon_energy_below_which_half_of_lambda_lies_meV": 17, "highest_phonon_energy_meV": 58}, "ground_state": {"method": "r²SCAN", "program": "dft", "energy_above_hull_meV_per_atom": 13, "magnetic_order": "none"}, "notes_on_the_results": {"notes": ["The values aren't for the structure given, but for the one to which it relaxes again in PBEsol without spin–orbit coupling, where its volume is 1.8% smaller.", "The density of states is averaged over much less than 0.1 eV, and a mean over that range differs from it.", "The anisotropic transition temperature is from equations that let the gap vary over the Fermi surface, and follow the density of states away from the Fermi level. At a quarter of that temperature, the middle 90% of the states at the Fermi level have gaps of 0.020 to 0.040 meV, a spread of 66% of their mean. With a transition under 1 K, that spread is unsure, and isn't among the values.", "With an eighth of the points on the mesh for the Fermi surface, λ comes out 1% higher, and the transition within 0.1 K. The full mesh's density of states is within 3% of the converged one. The phonons' own mesh wasn't refined. At q = (0.5, 0, 0) and q = (0.5, 0, 0.5) in the reciprocal axes of the cell that is given, where a distortion would double the primitive cell, the phonons are merely interpolated, so an instability there could be missed."]}, "run_times": {"this_property": ["PBEsol single point, 2 runs (10 atoms): 8 s (54 k-points) and 22 s (512 k-points) on 4 vCPUs (Intel Xeon).", "PBEsol relaxation (10 atoms, 216 k-points, 6 steps): 28 s on 4 vCPUs (Intel Xeon).", "PBEsol+SOC DFPT electron–phonon coupling with its ground state, Boltzmann resistivity and Eliashberg equations (10 atoms, 216 k-points, 8-point q-mesh, 4,096-point fine k- and q-mesh): 1.9 h on 60 vCPUs (Intel Xeon).", "Together these used 113 vCPU-hours."]}}